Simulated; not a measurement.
{"formula": "V5P3", "space_group": "P6_3/mcm", "property": "surface energy and work function", "of": {"face": "(0 0 0 1)", "termination": "half a plane of V, with V3P3 at 1.20 Å beneath it as cut"}, "method": {"name": "r²SCAN on a slab", "program": "dft"}, "notes": ["Those differ slightly, which adds to the error of any difference between the runs, and can by itself fail a check.", "The cut leaves half of one plane on each side, and a face that ends in a whole plane can have very different values.", "The cut breaks 33.7 V–V (2.39 to 2.97 Å) and 28.9 V–P (2.46 to 2.56 Å) bonds per nm², for the two new faces together.", "The slab is bare and stoichiometric. A learned potential (PET-OMat) chose its cut and starting positions, from which r²SCAN relaxed it."], "caution": "Some of these results are doubtful; see the notes after them.", "values": {"surface_energy_J_per_m2": null, "work_function_eV": null}, "structure": {"cell": {"a": 6.923, "c": 4.787}, "sites": [["V", "4d", "1/3", "2/3", 0], ["V", "6g", 0.2552, 0, 0.25], ["P", "6g", 0.6139, 0, 0.25]], "relaxed_in": "r²SCAN", "starting_structure": "a calculated one from the Materials Project", "slab": {"atoms": 48, "thickness_A": 14.4, "surface_cell": {"a": 6.92, "b": 6.93, "gamma": 60.1}}}, "ground_state": {"method": "r²SCAN", "program": "dft", "energy_above_hull_meV_per_atom": 63, "magnetic_order": "ferrimagnetic", "kind_of_order_is_decided_in_this_method": false}, "notes_on_the_results": {"notes": ["The slab, or the cell that it's set against, may not have kept the crystal's state of spins and orbitals. So its figures are unreliable, and none is given as a value.", "The remaining notes are on the crystal's structure and ground state.", "The magnetic order is undecided, since the lowest states are too close to rank with confidence. DFT often gives a metal weak moments that the real one lacks, so this one's may not be real."], "on_the_method": {"known_error": "None applies, since it gives no value."}}, "run_times": {"this_property": ["The learned potential PET-OMat, first guess at the structure, which DFT may not use (16 atoms): 10 s on 4 vCPUs (Intel Xeon).", "The learned potential PET-OMat, screening and relaxations of candidate slabs, 3 runs (at most 96 atoms): from 43 s (1 face) to 3.2 min (11 faces) on 16 vCPUs (AMD EPYC), summing to 4.8 min.", "r²SCAN relaxation in a fixed cell, 3 runs (spin-polarised, cell with vacuum): from 2.0 min (32 atoms, 48 k-points, 5 steps) to 8.2 min (48 atoms, 36 k-points, 7 steps) on 16 vCPUs, summing to 17 min.", "r²SCAN single point, 5 runs (spin-polarised): from 79 s (16 atoms, 1,056 k-points) to 3.8 min (80 atoms, 40 k-points, cell with vacuum) on 16 vCPUs, summing to 13 min.", "r²SCAN single point (16 atoms, 896 k-points, spin-polarised): 72 s on 4 vCPUs (AMD EPYC 9R45).", "r²SCAN relaxation in a fixed cell (48 atoms, 36 k-points, spin-polarised, cell with vacuum, 5 steps): 2.9 min on one H100 GPU.", "r²SCAN single point, with its SCF unconverged (48 atoms, 64 k-points, spin-polarised, cell with vacuum): 38 min on 16 vCPUs (AMD EPYC).", "r²SCAN single point (48 atoms, 64 k-points, spin-polarised, cell with vacuum): 6.0 min on one H100 GPU.", "Together these used 20 vCPU-hours and 8.9 min of an H100.", "These runs were for 4 cuts of its faces together."]}}